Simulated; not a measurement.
{"formula": "Ca5AuZn4", "space_group": "P4/mmm", "property": "electric field gradients and quadrupole couplings", "method": {"name": "r²SCAN", "program": "dft", "known_error": "These runs use's own PAW data, which differ from the ground state's."}, "notes": ["The gradients are for atoms at rest. Vzz is the tensor's principal value of largest size. A coupling is the size of eQVzz/h, for the isotope's tabulated quadrupole moment Q (Stone, IAEA, INDC(NDS)-0833, 2021). A site's number counts its element's sites in the structure's order.", "Spin–orbit coupling is left out, which can move the gradients at and beside Au. In our tests it moved some heavy elements' by next to nothing, and Bi's in Bi₂Se₃ by over half."], "caution": "Some of these results are doubtful; see the notes after them.", "values": {"sites": {"Ca1": {"Vzz_1e21_V_per_m2": 0.09, "asymmetry": 0.0, "isotope": "43Ca", "quadrupole_coupling_size_MHz": 0.09, "highest_NQR_line_MHz": 0.019}, "Ca2": {"Vzz_1e21_V_per_m2": 0.06, "asymmetry": 0.0, "isotope": "43Ca", "quadrupole_coupling_size_MHz": 0.055, "highest_NQR_line_MHz": 0.012}, "Ca3": {"Vzz_1e21_V_per_m2": -0.01}, "Au": {"Vzz_1e21_V_per_m2": -5.13, "asymmetry": 0.0, "Vzz_axis": "along c", "isotope": "197Au", "quadrupole_coupling_size_MHz": 67.9, "highest_NQR_line_MHz": 33.9}, "Zn1": {"Vzz_1e21_V_per_m2": -0.32, "asymmetry": 0.0, "isotope": "67Zn", "quadrupole_coupling_size_MHz": 0.956, "highest_NQR_line_MHz": 0.287}, "Zn2": {"Vzz_1e21_V_per_m2": 0.58, "asymmetry": 0.0, "isotope": "67Zn", "quadrupole_coupling_size_MHz": 1.7, "highest_NQR_line_MHz": 0.51}}}, "structure": {"cell": {"a": 3.646, "c": 18.203}, "sites": [["Ca", "1a", 0, 0, 0], ["Ca", "2g", 0, 0, 0.2008], ["Ca", "2g", 0, 0, 0.4029], ["Au", "1d", 0.5, 0.5, 0.5], ["Zn", "2h", 0.5, 0.5, 0.1007], ["Zn", "2h", 0.5, 0.5, 0.2996]], "relaxed_in": "r²SCAN", "starting_structure": "a calculated one from the Alexandria database"}, "ground_state": {"method": "r²SCAN", "program": "dft", "energy_above_hull_meV_per_atom": 50, "magnetic_order": "none"}, "notes_on_the_results": {"notes": ["By Löwdin's projections in the DFT code, Au's d orbitals hold 9.71 electrons, and dxy + dx²−y² − (dxz + dyz)/2 − dz² is 0.00, with z along the axis of Vzz. These counts move charge from anions to cations, so they compare only between sites with like neighbours, and to about 0.03 electron. A positive imbalance makes Vzz more positive, but uneven p orbitals, which aren't counted, often outweigh it.", "The gradient at Au is less sure than the known error says. Those of linear gold(I) were 11 to 38% too small, and those of square-planar gold(III) up to 1.9 mm/s off, most of all where the measured one is near zero.", "At Ca1, Ca2, Ca3, Zn1 and Zn2, a coarser mesh of k-points may change the gradient by up to a quarter, or by 0.04 × 10²¹ V/m² where it is small.", "At Ca3 the asymmetry comes out as 0.00, and 43Ca's coupling and highest NQR line as 0.0066 and 0.0014 MHz. Only Vzz is given as a value, and it shows only that the gradient is near zero, since in a metal so small a one may be mostly the k-mesh's noise."]}, "run_times": {"this_property": ["r²SCAN single point with electric field gradients (10 atoms, 1,734 k-points): 2.9 min on 4 vCPUs (Intel Xeon).", "r²SCAN single point with electric field gradients on a coarser k-mesh as a check (10 atoms, 784 k-points): 62 s on 4 vCPUs (Intel Xeon).", "r²SCAN single point (10 atoms, 392 k-points): 32 s on 4 vCPUs (AMD EPYC).", "Together these used 18 vCPU-minutes."]}}